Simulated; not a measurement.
{"formula": "Ca2ZnIn2", "space_group": "C2/m", "property": "electric field gradients and quadrupole couplings", "method": {"name": "r²SCAN", "program": "dft", "known_error": "In our tests on 74 crystals, 83 quadrupole couplings of various elements lay typically 10% from the measured ones, and within 25% four times in five, though small ones can be far off."}, "notes": ["The gradients are for atoms at rest. Vzz is the tensor's principal value of largest size. A coupling is the size of eQVzz/h, for the isotope's tabulated quadrupole moment Q (Stone, IAEA, INDC(NDS)-0833, 2021). A site's number counts its element's sites in the structure's order.", "Spin–orbit coupling is left out, which can move the gradients at and beside In. In our tests it moved some heavy elements' by next to nothing, and Bi's in Bi₂Se₃ by over half."], "caution": "Some of these results are doubtful; see the notes after them.", "values": {"sites": {"Ca1": {"Vzz_1e21_V_per_m2": 1.04, "asymmetry": 0.16, "isotope": "43Ca", "quadrupole_coupling_size_MHz": 1.02, "highest_NQR_line_MHz": 0.218}, "Ca2": {"Vzz_1e21_V_per_m2": 1.22, "asymmetry": 0.64, "isotope": "43Ca", "quadrupole_coupling_size_MHz": 1.2, "highest_NQR_line_MHz": 0.247}, "Zn": {"Vzz_1e21_V_per_m2": 4.36, "asymmetry": 0.14, "isotope": "67Zn", "quadrupole_coupling_size_MHz": 12.8, "highest_NQR_line_MHz": 3.84}, "In1": {"Vzz_1e21_V_per_m2": 10.5, "asymmetry": 0.73, "Vzz_axis": "at 83° to its shortest bond (to Zn)", "isotope": "115In", "quadrupole_coupling_size_MHz": 195, "highest_NQR_line_MHz": 31.1}, "In2": {"Vzz_1e21_V_per_m2": -4.79, "asymmetry": 0.41, "Vzz_axis": "at 31° to its shortest bond (to Zn)", "isotope": "115In", "quadrupole_coupling_size_MHz": 89.5, "highest_NQR_line_MHz": 14.7}}}, "structure": {"cell": {"a": 11.384, "b": 4.626, "c": 11.362, "beta": 116.92}, "sites": [["Ca", "4i", 0.0137, 0, 0.337], ["Ca", "4i", 0.187, 0, 0.1068], ["Zn", "4i", 0.2799, 0, 0.6587], ["In", "4i", 0.3508, 0, 0.4345], ["In", "4i", 0.4794, 0, 0.1205]], "relaxed_in": "r²SCAN", "starting_structure": "a calculated one from the Alexandria database"}, "ground_state": {"method": "r²SCAN", "program": "dft", "energy_above_hull_meV_per_atom": 33, "magnetic_order": "none"}, "notes_on_the_results": {"notes": ["By Löwdin's projections, In1's p orbital along the axis of Vzz holds 0.85 electrons, and the two across it 0.99 each on average; In2's p orbital along the axis of Vzz holds 1.04 electrons, and the two across it 0.88 each on average. These counts move charge from anions to cations, so they compare only between sites with like neighbours, and to about 0.03 electron. In our tests an imbalance of under 0.2 electron followed the gradient poorly.", "At Ca1, Ca2 and Zn, a coarser mesh of k-points may change the gradient by up to a quarter, or by 0.04 × 10²¹ V/m² where it is small."]}, "run_times": {"this_property": ["r²SCAN single point with electric field gradients, 2 runs (10 atoms): 23 s (800 k-points) and 50 s (1,701 k-points) on 16 vCPUs (AMD EPYC).", "r²SCAN single point (10 atoms, 450 k-points): 21 s on 16 vCPUs (AMD EPYC).", "Together these used 25 vCPU-minutes."]}}